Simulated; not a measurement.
{"fragment": "I", "formula": "I", "covered_by": "N(CH3)2*, 6 in the cell, or 3.9 a nm²", "face": "TaSi₂(10-12)", "about": "Part of a network of reactions for the thermal atomic layer deposition of TaSi2 on itself. The slab was cut from the crystal at rev-vdW-DF2's lattice (a = 4.800, c = 6.586 Å), and is 7.6 Å thick, with its lowest 52% of atoms held and Si outermost. In rev-vdW-DF2 it had the lowest surface energy of 24 endings of 6 low-index faces that aren't polar, each in its smallest cell, at chemical potentials midway between those of the film's equilibria with its two neighbouring solids. In rev-vdW-DF2's tests of this slab with Cl, CO and an adatom, a finer k-mesh than the energies' moved an energy of adsorption by up to 0.009 eV (0.6%), a wider cell (where the site was the same) by 0.01 eV (0.7%), and more held layers by 0.06 eV (3.8%), where the percentages are of those energies' mean size.", "method": "Plane-wave PAW DFT in our DFT code. rev-vdW-DF2 made the structures and vibrations, from starts that learned potentials proposed, and r²SCAN+rVV10, optB88-vdW and RPBE are single points on those structures. optB88-vdW is close kin to rev-vdW-DF2, so their agreement shows little. RPBE has no dispersion, so it binds large fragments too weakly, to the slab and to each other. A star marks what is adsorbed. Energies are electronic, with no zero-point energy unless they say so. PET-MAD ran with D3 dispersion. The slab is Ta27Si60, with its lowest 45 atoms held, in a cell of 1.53 nm² by 25 Å, with a dipole correction. Its k-mesh is 2×2 shifted for structures and 3×3 shifted for energies, which are extrapolated from a Gaussian smearing of 0.2 eV. Each energy had a search for lower electronic states. rev-vdW-DF2's also tested for a magnet, and the other methods have spin only where it found one. In a bond or a structure the slab's atoms are marked (s) and the layer's (l), and z is from the slab's highest atom under the layer alone. Atoms count as bonded within 1.22 times the sum of their covalent radii plus 0.1 Å, and hollows of different stacking aren't told apart. Wavenumbers are with the slab held still, so by the reduced mass the stretch of a bond to one of its atoms is too low, by up to about half where that atom is much the lighter. The layer is held still too, so the stretch of a heavy atom's bond to one of its light atoms can be several times too low. The layer's copies are spectators, and whatever the equation names is added to them. Every structure has that same count, which stay whole on the slab but are arranged anew, and its energy is taken against the layer alone, as its own search arranged it, which needn't be the lowest way. What is added can squeeze the spectators into the rest of a small cell, which can cost more than on a wide face at this coverage. Only a metal atom that is added, bare or in a complex, may bond to spectators, and not if one of its ligands is their like. Any other bond to one counts as another species, and so as another step. Whether such a layer would form, or last at a process's temperature, isn't tested here.", "the_layer_alone_in_rev-vdW-DF2": {"copies_by_their_bonds": {"N to 1 Si and 1 Ta": 3, "N to 1 Si": 3}}, "known_errors": ["Against 9 binding energies of H, O and small molecules on Ru, Rh and Ir, derived from measurements, the mean absolute error was 0.33 eV (29% of the mean size) in rev-vdW-DF2, 0.49 (43%) in r²SCAN+rVV10, 0.33 (29%) in optB88-vdW and 0.29 (25%) in RPBE. In rev-vdW-DF2, all of them were too strong. RPBE's error is mostly that of NH₃ and two alkanes, which it binds too weakly or not at all. In rev-vdW-DF2, 7 differences between them of over 0.2 eV (0.61 on average) were 25% off, and 100% had the right sign. So rev-vdW-DF2 missed our pass mark (0.2 eV and 25%, with differences under 50% off and 85% right in sign). Trends between faces are barely tested. No measured case had a halogen, a precursor or a large ligand, or was on Mo or a compound.", "That check is of clean faces. Among spectators only two values were checked, water's binding among O on Ru and CO's barrier to burning among O on Rh (with 0.44 of a layer, against the measured 0.5), and the mean absolute error was 0.18 eV (20% of the mean size) in rev-vdW-DF2, 0.33 (37%) in r²SCAN+rVV10, 0.18 (21%) in optB88-vdW and 0.27 (30%) in RPBE. These are too few for a pass.", "A lower arrangement may exist. A fragment that is no step's reactant has seldom had such a start.", "Of 161 random states and tops on covered faces, a search twice as long from another seed found one lower by over 0.1 eV for 29 (18%), by 1.12 eV at most, and only a higher one for 25. It found one for 1 of the 2 that had none.", "In 14 random cases with no spin in the narrower cells, VASP's r²SCAN+rVV10 gave the saddles' heights over their two ends within 0.008 eV of this program's on average (1.0% of their mean size), and 0.04 eV at worst."], "search": "The learned potential PET-MAD relaxed 62 starts, and then 32 changes to the lowest. Another learned potential relaxed the lowest again. DFT relaxed 5 of the proposed structures.", "reaction": "I(g) → I*", "its_energy_eV": {"covered": {"rev-vdW-DF2": -2.44, "r²SCAN+rVV10": -2.5, "optB88-vdW": -2.44, "RPBE": -1.6, "range": "0.90 eV, 40% of their mean size (0.06 eV without RPBE)", "signs": "agree"}, "clean": {"rev-vdW-DF2": -2.78, "r²SCAN+rVV10": -2.81, "optB88-vdW": -2.75, "RPBE": -2.03}}, "rise_from_the_clean_face_eV": {"rev-vdW-DF2": 0.34, "r²SCAN+rVV10": 0.32, "optB88-vdW": 0.31, "RPBE": 0.43, "range": "0.12 eV, 34% of their mean size (0.03 eV without RPBE)", "signs": "agree"}, "in_rev-vdW-DF2": {"bonded": "I to 1 Si and 1 Ta", "bonded_on_the_clean_face": "I to 1 Si and 2 Ta", "bonds_to_the_slab_Å": {"I1–Si(s)": [2.7], "I1–Ta(s)": [3.0]}, "bader_charge_e": -0.4, "work_function_eV": {"the_layer_alone": 3.4, "with_it": 3.5}, "wavenumbers_cm-1": "68 77 105", "to_the_nearest_spectators_Å": ["I1–H(l) 2.91", "I1–C(l) 3.48", "I1–C(l) 3.58"], "structure_Å": "I1 0.00 0.00 1.26; Ta(s) 0.33 -1.30 -1.43; Si(s) 1.23 1.27 -0.78; H(l) -0.48 -2.87 1.27; C(l) 3.43 0.05 1.83; C(l) -2.94 1.64 2.46"}, "notes_on_the_results": {"doubts": ["I* on the clean face moves an atom of the slab by 1.39 Å, so it doesn't simply lie on the face as that was cut."]}, "run_times": ["a search for a fragment's layers with the learned potential PET-MAD (195 atoms): 5,855 s on 16 vCPUs (Intel Xeon).", "anneals by molecular dynamics, and relaxations with a learned potential, and not DFT (141 atoms): 106 s on one shared H100.", "relaxations with a learned potential, and not DFT, 2 runs (141 to 142 atoms): 1 to 2 s each on one shared H100.", "rev-vdW-DF2 relaxation of a slab in our DFT code, 10 runs (141 to 142 atoms): 134 to 499 s each on 16 vCPUs (AMD EPYC, Intel Xeon).", "rev-vdW-DF2 single point on a slab in our DFT code, with a search for lower electronic states, 3 runs (141 to 142 atoms): 39 to 672 s each on 16 vCPUs (AMD EPYC).", "a search for a fragment's poses with the learned potential PET-MAD (88 atoms): 120 s on 16 vCPUs (AMD EPYC).", "a search for a fragment's poses among spectators with the learned potential PET-MAD (142 atoms): 627 s on 16 vCPUs (AMD EPYC).", "r²SCAN+rVV10 single point on a slab in our DFT code, with a search for lower electronic states, 2 runs (141 to 142 atoms): 370 to 757 s each on 16 vCPUs (AMD EPYC, Intel Xeon).", "optB88-vdW single point on a slab in our DFT code, with a search for lower electronic states, 2 runs (141 to 142 atoms): 88 to 107 s each on 16 vCPUs (AMD EPYC).", "RPBE single point on a slab in our DFT code, with a search for lower electronic states, 2 runs (141 to 142 atoms): 116 to 129 s each on 16 vCPUs (AMD EPYC, Intel Xeon).", "rev-vdW-DF2 force constants of an adsorbate by finite differences in our DFT code (142 atoms): 237 s on 16 vCPUs (Intel Xeon)."]}